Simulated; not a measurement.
{"formula": "Rb2SiP4O13", "space_group": "P-1", "property": "elastic stiffness", "method": {"name": "r²SCAN, from the stresses under strains of about 1% with the atoms relaxed, at 0 K", "program": "dft", "known_error": "In our tests of r²SCAN on semiconductors and insulators without moments, the bulk modulus was typically 6% from the measured one (167 crystals), and the shear modulus 4%, mostly too high (57)."}, "notes": ["The constants are the independent ones, in Voigt's notation, with x along a and y in the plane of a and b.", "The first three moduli are a polycrystal's, as Hill's means of Reuss's and Voigt's bounds, and they give the sound speeds and the Debye temperature. The hydrostatic bulk modulus is a single crystal's, in the limit of zero pressure. The minimum conductivity is Cahill's estimate of what vibrations alone would carry in the same solid fully disordered, at high temperature, and isn't the crystal's.", "An elastically stable crystal can still have unstable vibrations.", "The remaining notes are on the crystal's structure and ground state.", "The gap in r²SCAN is typically 20 to 30% too narrow, by our tests."], "caution": "Some of these results are doubtful; see the notes after them.", "values": {"bulk_modulus_GPa": 35.8, "shear_modulus_GPa": 24.9, "young_modulus_GPa": 60.6, "poisson_ratio": 0.22, "elastically_stable": true, "elastic_constants_GPa": {"C11": 129, "C12": 25.1, "C13": 18.8, "C22": 94.8, "C23": 6.3, "C33": 47.3, "C44": 11.2, "C55": 23.0, "C66": 38.9, "C14": 6.0, "C15": -11.2, "C16": -14.9, "C24": 1.7, "C25": 0.8, "C26": -11.0, "C34": 6.2, "C35": -1.0, "C36": -0.2, "C45": -2.6, "C46": -1.9, "C56": 8.3}, "density_g_per_cm3": 3.15, "hydrostatic_bulk_modulus_GPa": 30.2, "bulk_modulus_bounds_GPa": [30.2, 41.3], "shear_modulus_bounds_GPa": [20.4, 29.4], "universal_anisotropy_index": 2.6, "bulk_over_shear_modulus": 1.44, "young_moduli_along_x_y_z_GPa": [109, 87.0, 41.6], "linear_compressibilities_along_x_y_z_per_TPa": [4.14, 8.78, 20.2], "longitudinal_sound_speed_km_per_s": 4.68, "transverse_sound_speed_km_per_s": 2.81, "mean_sound_speed_km_per_s": 3.11, "debye_temperature_K": 384, "minimum_lattice_thermal_conductivity_W_per_m_K": 0.99}, "structure": {"cell": {"a": 4.865, "b": 7.73, "c": 15.182, "alpha": 84.41, "beta": 83.92, "gamma": 81.97}, "sites": [["Rb", "2i", 0.172, 0.2464, 0.4884], ["Rb", "2i", 0.226, 0.1883, 0.9704], ["Si", "2i", 0.0469, 0.4343, 0.2412], ["P", "2i", 0.1745, 0.9108, 0.6924], ["P", "2i", 0.1826, 0.8131, 0.2118], ["P", "2i", 0.3945, 0.7188, 0.8501], ["P", "2i", 0.4851, 0.5839, 0.3368], ["O", "2i", 0.0141, 0.1016, 0.7081], ["O", "2i", 0.0408, 0.2166, 0.2899], ["O", "2i", 0.0536, 0.653, 0.1933], ["O", "2i", 0.2036, 0.4871, 0.6715], ["O", "2i", 0.2196, 0.5812, 0.8266], ["O", "2i", 0.2303, 0.937, 0.134], ["O", "2i", 0.2965, 0.3582, 0.1555], ["O", "2i", 0.3029, 0.7934, 0.936], ["O", "2i", 0.3138, 0.448, 0.3096], ["O", "2i", 0.3214, 0.922, 0.6027], ["O", "2i", 0.3721, 0.8739, 0.77], ["O", "2i", 0.3846, 0.6497, 0.424], ["O", "2i", 0.4584, 0.7433, 0.2578]], "relaxed_in": "r²SCAN", "starting_structure": "a measured one from the Crystallography Open Database"}, "ground_state": {"method": "r²SCAN", "program": "dft", "energy_above_hull_meV_per_atom": 0, "magnetic_order": "none"}, "notes_on_the_results": {"notes": ["The crystal is so anisotropic that its polycrystal's moduli are only a rough guide."]}, "run_times": {"this_property": ["r²SCAN relaxation in a fixed cell for the elastic constants, 13 runs (40 atoms, 36 k-points): from 21 s (2 steps) to 47 s (7 steps) on 16 vCPUs (AMD EPYC), summing to 8.6 min."]}}